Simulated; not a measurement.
{"property": "core-level binding energies and their shifts (XPS)", "surface": "hydroxylated monoclinic HfO₂(-111), with 2.3 terminal OH and 2.3 bridging OH per nm²", "species": "Ti(OMe)4 (tetramethoxotitanium), adsorbed whole. Its Ti is bonded to 1 O of the surface; 3 of its O are each bonded to 1 Hf of the surface. Within the slab 1 Hf–O bond opened and 1 Hf–O bond formed.", "structure_from": "r²SCAN+rVV10 in our DFT code relaxed it, after a search with a learned potential. It's the lowest structure found in which the adsorbate stays whole, and its reactions, which may lead lower, weren't searched for. In that functional it lies at -3.87 eV from the clean slab and the free adsorbate.", "series": ["Core levels after adsorption of compounds of Ti on hydroxylated monoclinic HfO₂(-111), with 2.3 terminal OH and 2.3 bridging OH per nm², changing the ligands", "Core levels after adsorption of Ti(OMe)4 on hydroxylated crystalline oxides, changing the oxide", "Core levels after adsorption of Ti(OMe)4 on the metals, nitrides and oxides that meet in selective deposition, changing the surface", "Core levels after adsorption of Ti(OMe)4 on monoclinic HfO₂(-111), changing how the surface is ended"], "slab": "The slab was cut from the bulk crystal, with 3 trilayers, of which the lowest is held. Water was split on it, at places that were sought with the learned potential PET-MAD and ranked in r²SCAN+rVV10. Its back has the same ending, which is held too. Here its cell has 24 H, 82 O, 36 Hf, Ti and 4 C in all, on 1.31 nm², which makes 0.76 of the added species per nm². A terminal OH can lean over to bridge two Hf at almost no change of energy, so an adsorbate can move it. On the like face of ZrO₂ every OH is bridging.", "definition": "A binding energy is the energy that takes one electron out of that atom's core shell, with the other electrons relaxed and the nuclei held, as in the main line of an X-ray photoelectron spectrum (XPS). It counts from the clean face's vacuum level, with the substrate's own lines held where they are on the clean face, as spectra are aligned in practice. A measured spectrum counts from the sample's Fermi level, and so lies several eV lower, so it's the distances between the lines here, the substrate's included, that compare with one. A shift is this line less the other, so that a positive one is a higher binding energy. Its initial-state part is the change in the depth of the shell's Kohn–Sham level without a hole, and its final-state part is the rest, which is negative where the hole is better screened. Satellites, multiplets and vibrations are left out.", "method": "Plane-wave PAW DFT in VASP 6.6.1, in r²SCAN, HSE06 and PBEsol, all on that one structure, with a cutoff of 450 eV, real-space projectors, Gaussian smearing of 0.05 eV, the Γ point, and the Coulomb kernel cut off across the vacuum. The PAW files are H, O, Hf_sv_GW, Ti_sv and C. Each energy is the difference of two self-consistent total energies, with and without the hole (ΔSCF). The hole is spherical and has no spin, and the rest of the core is frozen. The runs have no spin. The electron leaves the slab. Our own classical correction turns the thin slab, with a hole in every cell, into a thick solid with one hole. It treats the hole as a charge in a layered dielectric (after Komsa and Pasquarello, Phys. Rev. Lett. 110, 095505, 2013), whose permittivity is the slab's own answer to a field in r²SCAN. With a hole the bands' fillings are held, with few or no empty bands, so VASP's warnings of too few bands and of their order are expected. The energy is minimised until a step gains under 3 meV, or for at most 16 steps (twice, if those still gain over 30), in PBEsol from the ground state's orbitals, and then in each other functional from the last one's. That aims at the state which grows out of the ground state, though where the hole pulls an empty level down, electrons can drift into it. Charges are Bader's, from critic2, and count the hole's own. They're only a rough guide to a shift, since a hole makes its atom's basin swell, and the border between two atoms of one element moves easily. So a species' gain of Bader electrons overstates what the hole draws from the slab, most of all where its atom is bonded to the surface. A bond here is a distance within about 0.4 Å of the sum of two covalent radii.", "scale": "The calculation gives only differences, so each functional is made to match one measured line of each element, which no shift depends on: Ti 2p3/2 at 453.8 eV from the Fermi level in titanium (as given by the X-Ray Data Booklet), with HSE06 made to match r²SCAN on TiCl4 gas instead; O 1s at 539.9 eV in H2O gas (as given by Ozaki et al., 2016); C 1s at 290.84 eV in CH4 gas (as given by Wang and Chong, 2025); Hf 4f7/2 at 14.2 eV from the Fermi level in hafnium (as given by the X-Ray Data Booklet), with HSE06 made to match r²SCAN on HfCl4 gas instead. ", "known_errors": "Our lab check was on OH, water and small molecules on oxides, half of them on TiO₂. r²SCAN missed 14 measured shifts between two lines of one element in one sample by 0.30 eV on average, or 11% of their mean size (HSE06 by 0.31 eV and PBEsol by 0.29 eV), and by 1.1 at most, and had the right sign in 14 of the 14 of 0.2 eV or more. It missed 4 distances between lines of unlike elements by 0.34 eV on average, or 0.16% (HSE06 by 0.26 eV and PBEsol by 0.53 eV), and by 0.5 at most. That met our own marks. It had no case like this one, with such a species on this sort of substrate, so these values' errors may be larger. A transition metal's own line in a compound is less sure: r²SCAN missed 6 measured shifts of Ti, Cr, Fe and Co between gases by 0.45 eV on average, or 18% (HSE06 by 0.30 eV). The scale of Ti and Hf is set in a metallic crystal, and carries over to other materials less well. On such scales r²SCAN's binding energies of gases were off from measurements by -0.1 to +0.1 eV for Sn, -1.2 to -0.3 eV for Ti, -1.1 to -0.3 eV for Cr, +0.3 to +0.4 eV for Fe and +0.2 to +0.9 eV for Co (at most 0.3%), and no other element was tested. A distance between such a line and another element's has that error too, and shifts between like compounds should be surer. On the molecules by which we chose the PAW files, r²SCAN's shifts differed on average from those of all-electron PySCF, whose whole core relaxes, by 0.09 eV for Ti (3%; 3 molecules; 0.10 eV in the final-state part alone), 0.03 eV for O (2%; 8 molecules; 0.05 eV in the final-state part alone), 0.05 eV for C (1%; 10 molecules; 0.03 eV in the final-state part alone) and 0.04 eV for Hf (2%; 3 molecules; 0.25 eV in the final-state part alone). In tests on a few insulators and semiconductors, a line moved by 0.03 eV on average and 0.16 at most with the holes twice as far apart, at the same coverage (21 holes, in PBEsol); by 0.03 eV on average and 0.10 at most with a thicker slab (9 holes, in PBEsol); by 0.01 eV on average and 0.08 at most with a finer k-mesh (15 holes, in PBEsol); by 0.03 eV on average and 0.13 at most with a cutoff of 600 eV and exact projectors (9 holes, in r²SCAN). Between our thin slabs of one compound, the distance of the substrate's own lines from each other varies by up to about 0.4 eV (0.7 in SrTiO₃). No shift of a surface species from a free molecule was checked against measurements, and such a one also has the error of the face's vacuum level. The lines are for this coverage, and include the field of the species in the other cells. In three PBEsol tests outside metals, a quarter of the coverage moved a line by 0.14 to 0.37 eV, or 14 to 27% of the species' change to the vacuum level. A line also depends on its structure: bonds 0.02 Å shorter moved one molecule's Hf 4f by 0.22 eV.", "substrate": {"about": "Its own lines are of a hole on one atom near the clean slab's middle, which is only 5 Å under its outermost atoms, moved by their initial-state shifts to the mean of that element's atoms there.", "binding_energy_eV": {"Hf 4f7/2": {"r²SCAN": 21.33, "HSE06": 21.31, "PBEsol": 20.97}, "O 1s": {"r²SCAN": 535.2, "HSE06": 535.2, "PBEsol": 535.35}}, "standard_deviation_of_those_atoms'_levels_in_r²SCAN_eV": {"Hf": 0.05, "O": 0.21}, "electronic_permittivity_in_the_slab's_middle_in_r²SCAN": 4.5, "change_of_the_vacuum_level_from_the_clean_face's_in_r²SCAN_eV": -1.24}, "lines": [{"line": "Ti 2p3/2", "atom": "Ti1", "which_is": "Ti in Ti(OMe)4, bonded to 4 O, and to O of the surface", "atoms_like_it_with_itself": 1, "bond_lengths_ang": {"O": [1.79, 1.9, 1.91, 1.91], "surface O": [1.93]}, "height_over_the_clean_face's_outermost_heavy_atom_ang": 0.7, "doubt": "Its energy was slow to settle, probably as electrons drifted into a level that the hole pulls down. So every functional's value may include some or all of that transfer, and a measured line may be split, or lie higher. ", "binding_energy_eV": {"r²SCAN": 463.25, "HSE06": 463.57, "PBEsol": 462.83}, "shifts": [{"from": "free Ti(OMe)4's Ti bonded to 4 O", "eV": {"r²SCAN": 0.6, "HSE06": 0.74, "PBEsol": 0.52}, "initial-state_part_in_r²SCAN_eV": 2.08, "final-state_part_in_r²SCAN_eV": -1.48}], "in_r²SCAN": {"bader_charge_without_and_with_the_hole_e": [2.27, 2.04], "species'_gain_of_bader_electrons_with_the_hole": 0.43, "correction_for_the_hole's_images_already_included_eV": 2.68}}, {"line": "O 1s", "atom": "O2", "which_is": "O in Ti(OMe)4, bonded to C and Ti, and to Hf of the surface", "atoms_like_it_with_itself": 3, "bond_lengths_ang": {"C": [1.43], "Ti": [1.91], "surface Hf": [2.21]}, "height_over_the_clean_face's_outermost_heavy_atom_ang": 0.5, "binding_energy_eV": {"r²SCAN": 537.39, "HSE06": 537.44, "PBEsol": 537.44}, "shifts": [{"from": "the substrate's own line", "eV": {"r²SCAN": 2.18, "HSE06": 2.25, "PBEsol": 2.1}, "initial-state_part_in_r²SCAN_eV": 1.58, "final-state_part_in_r²SCAN_eV": 0.6}, {"from": "free Ti(OMe)4's O bonded to C and Ti", "eV": {"r²SCAN": 0.49, "HSE06": 0.53, "PBEsol": 0.44}, "initial-state_part_in_r²SCAN_eV": 1.68, "final-state_part_in_r²SCAN_eV": -1.19}], "in_r²SCAN": {"bader_charge_without_and_with_the_hole_e": [-1.2, -0.73], "species'_gain_of_bader_electrons_with_the_hole": 0.2, "range_of_the_like_atoms'_initial-state_shifts_from_this_one_eV": [-0.23, 0.29], "correction_for_the_hole's_images_already_included_eV": 2.66}}, {"line": "C 1s", "atom": "C3", "which_is": "C in Ti(OMe)4, bonded to 3 H and O", "atoms_like_it_with_itself": 3, "bond_lengths_ang": {"H": [1.09, 1.09, 1.09], "O": [1.43]}, "height_over_the_clean_face's_outermost_heavy_atom_ang": 1.5, "binding_energy_eV": {"r²SCAN": 291.83, "HSE06": 291.89, "PBEsol": 291.71}, "shifts": [{"from": "free Ti(OMe)4's C bonded to 3 H and O", "eV": {"r²SCAN": -0.12, "HSE06": -0.1, "PBEsol": -0.18}, "initial-state_part_in_r²SCAN_eV": 1.02, "final-state_part_in_r²SCAN_eV": -1.14}], "in_r²SCAN": {"bader_charge_without_and_with_the_hole_e": [0.45, -0.59], "species'_gain_of_bader_electrons_with_the_hole": 0.16, "range_of_the_like_atoms'_initial-state_shifts_from_this_one_eV": [-0.3, 0.13], "correction_for_the_hole's_images_already_included_eV": 2.75}}, {"line": "C 1s", "atom": "C4", "which_is": "C in Ti(OMe)4, bonded to 3 H and O", "atoms_like_it_with_itself": 1, "bond_lengths_ang": {"H": [1.09, 1.09, 1.09], "O": [1.39]}, "height_over_the_clean_face's_outermost_heavy_atom_ang": 3.8, "binding_energy_eV": {"r²SCAN": 292.65, "HSE06": 292.71, "PBEsol": 292.57}, "shifts": [{"from": "free Ti(OMe)4's C bonded to 3 H and O", "eV": {"r²SCAN": 0.7, "HSE06": 0.71, "PBEsol": 0.68}, "initial-state_part_in_r²SCAN_eV": 1.6, "final-state_part_in_r²SCAN_eV": -0.9}], "in_r²SCAN": {"bader_charge_without_and_with_the_hole_e": [0.54, -0.54], "species'_gain_of_bader_electrons_with_the_hole": 0.21, "correction_for_the_hole's_images_already_included_eV": 3.11}}, {"line": "O 1s", "atom": "O5", "which_is": "O in Ti(OMe)4, bonded to C and Ti", "atoms_like_it_with_itself": 1, "bond_lengths_ang": {"C": [1.39], "Ti": [1.79]}, "height_over_the_clean_face's_outermost_heavy_atom_ang": 2.4, "binding_energy_eV": {"r²SCAN": 537.48, "HSE06": 537.49, "PBEsol": 537.58}, "shifts": [{"from": "the substrate's own line", "eV": {"r²SCAN": 2.27, "HSE06": 2.29, "PBEsol": 2.23}, "initial-state_part_in_r²SCAN_eV": 1.67, "final-state_part_in_r²SCAN_eV": 0.6}, {"from": "free Ti(OMe)4's O bonded to C and Ti", "eV": {"r²SCAN": 0.58, "HSE06": 0.58, "PBEsol": 0.59}, "initial-state_part_in_r²SCAN_eV": 1.78, "final-state_part_in_r²SCAN_eV": -1.2}], "in_r²SCAN": {"bader_charge_without_and_with_the_hole_e": [-1.14, -0.69], "species'_gain_of_bader_electrons_with_the_hole": 0.26, "correction_for_the_hole's_images_already_included_eV": 2.87}}, {"line": "Hf 4f7/2", "atom": "Hf6", "which_is": "surface Hf bonded to 6 O, and to O of the species", "atoms_like_it_with_itself": 3, "bond_lengths_ang": {"O": [2.04, 2.07, 2.09, 2.12, 2.26, 2.29], "species O": [2.27]}, "height_over_the_clean_face's_outermost_heavy_atom_ang": -1.8, "binding_energy_eV": {"r²SCAN": 21.51, "HSE06": 21.51, "PBEsol": 21.14}, "shifts": [{"from": "the substrate's own line", "eV": {"r²SCAN": 0.18, "HSE06": 0.21, "PBEsol": 0.16}, "initial-state_part_in_r²SCAN_eV": 0.14, "final-state_part_in_r²SCAN_eV": 0.04}], "in_r²SCAN": {"bader_charge_without_and_with_the_hole_e": [2.66, 2.81], "range_of_the_like_atoms'_initial-state_shifts_from_this_one_eV": [-0.03, 0.15], "correction_for_the_hole's_images_already_included_eV": 2.4}}, {"line": "O 1s", "atom": "O7", "which_is": "surface O bonded to 3 Hf, and to Ti of the species", "atoms_like_it_with_itself": 1, "bond_lengths_ang": {"Hf": [2.23, 2.28, 2.29], "species Ti": [1.93]}, "height_over_the_clean_face's_outermost_heavy_atom_ang": -1.3, "binding_energy_eV": {"r²SCAN": 535.69, "HSE06": 535.76, "PBEsol": 535.8}, "shifts": [{"from": "the substrate's own line", "eV": {"r²SCAN": 0.49, "HSE06": 0.56, "PBEsol": 0.45}, "initial-state_part_in_r²SCAN_eV": 0.51, "final-state_part_in_r²SCAN_eV": -0.02}], "in_r²SCAN": {"bader_charge_without_and_with_the_hole_e": [-1.3, -0.81], "correction_for_the_hole's_images_already_included_eV": 2.52}}, {"line": "Hf 4f7/2", "atom": "Hf8", "which_is": "surface Hf bonded to 7 O", "atoms_like_it_with_itself": 1, "bond_lengths_ang": {"O": "2.03 to 2.24"}, "height_over_the_clean_face's_outermost_heavy_atom_ang": -1.5, "binding_energy_eV": {"r²SCAN": 21.19, "HSE06": 21.17, "PBEsol": 20.84}, "shifts": [{"from": "the substrate's own line", "eV": {"r²SCAN": -0.14, "HSE06": -0.14, "PBEsol": -0.13}, "initial-state_part_in_r²SCAN_eV": -0.33, "final-state_part_in_r²SCAN_eV": 0.19}], "in_r²SCAN": {"bader_charge_without_and_with_the_hole_e": [2.67, 2.83], "correction_for_the_hole's_images_already_included_eV": 2.41}}, {"line": "O 1s", "atom": "O9", "which_is": "surface O bonded to H and Hf", "atoms_like_it_with_itself": 1, "bond_lengths_ang": {"H": [0.96], "Hf": [2.03]}, "height_over_the_clean_face's_outermost_heavy_atom_ang": 0.4, "binding_energy_eV": {"r²SCAN": 535.63, "HSE06": 535.59, "PBEsol": 535.7}, "shifts": [{"from": "the substrate's own line", "eV": {"r²SCAN": 0.42, "HSE06": 0.39, "PBEsol": 0.35}, "initial-state_part_in_r²SCAN_eV": -0.62, "final-state_part_in_r²SCAN_eV": 1.04}], "in_r²SCAN": {"bader_charge_without_and_with_the_hole_e": [-1.3, -0.8], "correction_for_the_hole's_images_already_included_eV": 2.55}}], "agreement_of_the_functionals": {"shifts_whose_sign_they_agree_on": 11, "shifts_whose_sign_they_disagree_on": 0, "their_mean_span": "0.08 eV, or 11% of the shifts' mean size"}, "clean_face's_top_atoms'_binding_energies_in_r²SCAN_eV": ["O bonded to H and Hf, 0.0 Å deep: 535.96", "Hf bonded to 7 O, 1.9 Å deep: 21.28", "Hf bonded to 7 O, 2.2 Å deep: 21.59", "O bonded to H and 2 Hf, 0.6 Å deep: 536.22", "O bonded to 3 Hf, 1.3 Å deep: 534.75", "O bonded to 3 Hf, 1.2 Å deep: 535.15", "Hf bonded to 6 O, 1.9 Å deep: 21.52", "O bonded to 4 Hf, 2.8 Å deep: 535.51", "O bonded to 3 Hf, 2.0 Å deep: 534.75", "O bonded to 3 Hf, 1.7 Å deep: 535.11", "O bonded to 3 Hf, 3.2 Å deep: 535.19"], "structure": {"about": "In Å, with z along the outward normal. The atoms with lines are numbered, and the rest of the species and the slab's nearest atoms follow.", "cell_ang": [[11.87, 0.0, 0.0], [-4.945, 11.033, 0.0], [0.0, 0.0, 26.0]], "atoms": ["Ti1 0.00 0.00 0.00", "O2 0.70 1.77 -0.14", "C3 1.04 2.74 0.85", "C4 -0.16 -0.17 3.18", "O5 -0.13 -0.06 1.79", "Hf6 0.77 -2.13 -2.47", "O7 0.24 0.02 -1.91", "Hf8 -5.07 -1.73 -2.15", "O9 -5.65 -1.88 -0.22", "C -2.94 0.43 0.38", "O -1.82 0.20 -0.47", "H -2.61 0.42 1.42", "H -3.36 1.41 0.15", "H -3.68 -0.35 0.22", "H 2.08 3.06 0.70", "H 0.93 2.31 1.84", "H 0.38 3.60 0.73", "H 0.85 -0.26 3.58", "H -0.73 -1.07 3.47", "H -0.64 0.70 3.62", "C 0.91 -2.78 0.74", "O 0.73 -1.75 -0.23", "H 0.03 -3.43 0.75", "H 1.04 -2.34 1.73", "H 1.80 -3.36 0.48", "H -6.08 -1.09 0.10", "O 0.79 -2.29 -4.51", "O 1.87 -3.88 -2.59", "O 2.75 -1.48 -2.42", "O -3.74 -0.13 -2.48", "O -0.50 -3.71 -1.83", "O -6.80 -1.68 -3.43", "O -3.98 -2.66 -3.77", "O -5.94 -3.74 -2.15", "O -3.24 -2.59 -1.29", "Hf 1.27 2.02 -2.26", "Hf -1.82 0.40 -2.70", "O -6.12 0.23 -1.85", "O 3.67 -3.86 -0.65", "O -1.29 -1.58 -3.23", "H 3.54 1.87 -0.89", "H -3.42 -3.02 -0.46", "H 4.50 -3.70 -0.17", "O 4.24 3.48 -0.63", "O -0.53 1.98 -3.44", "O 0.18 3.87 -1.85", "O 3.02 1.14 -1.32", "O -2.84 2.23 -2.40", "H 2.83 -5.49 -0.89"]}, "run_times": ["the ground state of a slab in VASP, in PBEsol and then r²SCAN and then HSE06, with its answer to a field (147 atoms): 3,970 s on 16 vCPUs (AMD EPYC).", "a core hole of a slab in VASP, in PBEsol and then r²SCAN and then HSE06, 9 runs (147 atoms): 2,061 to 3,598 s each on 16 vCPUs (AMD EPYC, Intel Xeon)."]}